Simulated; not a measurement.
{"formula": "BaMnP2O7", "space_group": "P-1", "property": "electronic permittivity and Born charges", "method": {"name": "HSE06 perturbation theory, with the ions held, on the structure from r²SCAN+U (U = 1.7 eV on Mn), in its magnetic order", "program": "dft", "known_error": "In our tests of HSE06 on 15 magnetic insulators, beside four in which it gave no value or didn't finish, the electronic permittivity was typically 6% from the measured one, and no crystal's mean error was much over 10%, except in two compounds of Eu, whose values were 20 and 51% too high."}, "notes": ["The indices and the reflectance, at normal incidence, hold well below the gap and above the vibrations, and the polarisability is by Clausius and Mossotti's relation. A single permittivity is a mean over directions, and the single index and the reflectance follow from the mean electronic permittivity. The principal indices are listed lowest first, and the birefringence is their spread.", "Tensors have x along a and y in the plane of a and b, and a Born tensor is that of the atom at its site's listed position, with a row for each direction of the field. An element's sites are numbered in the structure's order.", "The structure's stability wasn't tested in HSE06.", "The remaining notes are on the crystal's structure and ground state.", "In our tests on oxides of divalent Mn or Ni, the gap in r²SCAN with a U was mostly too narrow, by up to 1.8 eV.", "r²SCAN+U can choose the wrong magnetic order, or give one to a crystal that really has none."], "values": {"electronic_permittivity": 2.79, "refractive_index": 1.67, "principal_refractive_indices": [1.655, 1.675, 1.681], "birefringence": 0.025, "reflectance_below_the_gap": 0.063, "electronic_polarisability_Å3_per_formula_unit": 13.1, "electronic_permittivity_tensor": [[2.82, 0.01, 0.01], [0.01, 2.74, 0], [0.01, 0, 2.81]], "born_charges_e": [{"site": "Ba", "mean": 2.78, "tensor": [[2.56, 0.03, -0.03], [0.05, 2.76, 0.16], [-0.02, 0.02, 3.03]]}, {"site": "Mn", "mean": 2.37, "tensor": [[2.75, 0.11, 0.05], [0.18, 2.18, -0.16], [0.01, -0.06, 2.19]]}, {"site": "P1", "mean": 3.5, "tensor": [[3.58, -0.09, 0], [-0.16, 3.43, 0.34], [0.03, 0.06, 3.49]]}, {"site": "P2", "mean": 3.44, "tensor": [[3.65, -0.03, -0.03], [-0.12, 3.1, -0.38], [-0.01, 0.02, 3.56]]}, {"site": "O1", "mean": -1.78, "tensor": [[-2.22, 0.42, -0.13], [0.38, -1.68, 0.05], [-0.05, -0.06, -1.44]]}, {"site": "O2", "mean": -1.8, "tensor": [[-2.02, 0.57, 0.12], [0.49, -2.05, -0.04], [0.03, 0.04, -1.34]]}, {"site": "O3", "mean": -1.65, "tensor": [[-1.2, -0.06, -0.1], [-0.07, -1.87, -0.65], [-0.13, -0.66, -1.87]]}, {"site": "O4", "mean": -1.73, "tensor": [[-1.04, 0.01, 0.07], [0.03, -1.18, 0.07], [0.04, -0.03, -2.97]]}, {"site": "O5", "mean": -1.72, "tensor": [[-1.55, -0.01, -0.02], [-0.01, -1.94, 0.53], [-0.01, 0.65, -1.66]]}, {"site": "O6", "mean": -1.72, "tensor": [[-2.32, -0.52, -0.08], [-0.43, -1.3, -0.07], [0.04, -0.02, -1.54]]}, {"site": "O7", "mean": -1.7, "tensor": [[-2.19, -0.42, 0.16], [-0.33, -1.44, 0.14], [0.08, 0.04, -1.46]]}]}, "structure": {"cell": {"a": 5.475, "b": 7.21, "c": 7.609, "alpha": 102.42, "beta": 90.58, "gamma": 93.63}, "sites": [["Ba", "2i", 0.2224, 0.2712, 0.4342], ["Mn", "2i", 0.2057, 0.1224, 0.8971], ["P", "2i", 0.2856, 0.6766, 0.9025], ["P", "2i", 0.2871, 0.7681, 0.2929], ["O", "2i", 0.0656, 0.8899, 0.3059], ["O", "2i", 0.0944, 0.8268, 0.9013], ["O", "2i", 0.2274, 0.4945, 0.7692], ["O", "2i", 0.2667, 0.6245, 0.0988], ["O", "2i", 0.2797, 0.6483, 0.4333], ["O", "2i", 0.4577, 0.2304, 0.1074], ["O", "2i", 0.4742, 0.1089, 0.698]], "relaxed_in": "r²SCAN+U (U = 1.7 eV on Mn)", "starting_structure": "a calculated one from the Materials Project"}, "ground_state": {"method": "r²SCAN+U", "program": "dft", "energy_above_hull_meV_per_atom": 0, "magnetic_order": "antiferromagnetic"}, "run_times": {"this_property": ["HSE06 single point (44 atoms, 8 k-points, spin-polarised): 66 s on 16 vCPUs (AMD EPYC).", "HSE06 DFPT permittivity and Born charges with their ground state (44 atoms, 8 k-points, spin-polarised): 27 min on 32 vCPUs (AMD EPYC).", "Together these used 15 vCPU-hours."]}}